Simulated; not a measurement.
{"formula": "C4H4N2", "space_group": "P2_1/c", "property": "band gap under pressure", "method": {"name": "r²SCAN+rVV10, from cells of slightly less and more volume with the shape and atoms relaxed, at 0 K", "program": "dft", "known_error": "In our tests of r²SCAN on nine mostly stiff crystals without moments, the gap's dE/d ln V was on average 1.0 eV from the measured one and its dE/dP 7 meV per GPa, though a soft crystal's error per GPa can be many times that."}, "notes": ["Its molecules, chains or layers are only weakly bound to one another, so the modulus, and any slope per GPa, is rough.", "The remaining notes are on the crystal's structure and ground state.", "In a crystal of molecules, the gap in r²SCAN+rVV10 was typically 35 to 45% narrower than by G₀W₀ in our tests."], "caution": "Some of these results are doubtful; see the notes after them.", "structure": {"cell": {"a": 10.927, "b": 3.572, "c": 10.92, "beta": 117.02}, "sites": [["C", "4e", 0.0509, 0.1176, 0.1296], ["C", "4e", 0.1285, 0.1257, 0.0581], ["C", "4e", 0.3705, 0.6193, 0.9412], ["C", "4e", 0.4508, 0.6291, 0.0831], ["H", "4e", 0.0926, 0.2169, 0.2351], ["H", "4e", 0.2337, 0.2264, 0.1078], ["H", "4e", 0.2652, 0.7205, 0.8954], ["H", "4e", 0.4102, 0.7366, 0.1506], ["N", "4e", 0.0783, 0.4918, 0.4283], ["N", "4e", 0.4192, 0.4899, 0.8573]], "relaxed_in": "r²SCAN+rVV10", "starting_structure": "a measured one from the Crystallography Open Database"}, "values": {"gap_slope_with_pressure_meV_per_GPa": -119, "gap_slope_with_log_volume_eV": 1.38, "least_direct_gap_slope_with_log_volume_eV": 0.67, "hydrostatic_bulk_modulus_GPa": 11.5}, "ground_state": {"method": "r²SCAN+rVV10", "program": "dft", "energy_above_hull_meV_per_atom": 266, "band_gap_eV": 2.74, "magnetic_order": "none"}, "notes_on_the_results": {"notes": ["With 2% less and more volume (steps of 0.02 in ln V), and the shape and atoms relaxed, the pressure changes by +0.25 and −0.21 GPa, which is a bulk modulus of 11.5 GPa. Each 1% of volume changes a by 0.34%, b by 0.47% and c by 0.12%, and the angles too.", "The r²SCAN+rVV10 gap changes by −28 meV when squeezed and by +27 meV when stretched, so dE/d ln V is 1.38 eV and dE/dP is −119.5 meV per GPa.", "The least direct gap changes by −13 meV when squeezed and by +13 meV when stretched, so its dE/d ln V is 0.67 eV and its dE/dP is −58.3 meV per GPa.", "Its elastic constants didn't settle whether the structure is mechanically stable, and these results are for it with its symmetry kept.", "A slope of under 1 eV in the volume is within the method's error, so even its sign is unsure.", "The remaining notes are on the crystal's structure and ground state.", "Its volume ends 10% smaller and its cell's b ends 6% shorter than in the measured structure from which it began. The calculation leaves out thermal and zero-point expansion.", "Another structure of this formula, a measured one (COD 4516344) in space group Pna2_1, made of separate C₄H₄N₂ molecules whose atoms are bonded differently, lies 20 meV per atom below the crystal."]}, "run_times": {"this_property": ["r²SCAN+rVV10 relaxation in a fixed cell, 9 runs (40 atoms, 96 k-points): from 11 s (3 steps) to 62 s (8 steps) on 16 vCPUs, summing to 4.2 min.", "r²SCAN+rVV10 single point with band energies, 3 runs (40 atoms, 32 k-points, bands at 33 k-points): 6 to 13 s each on 16 vCPUs, summing to 29 s.", "Together these used 74 vCPU-minutes."]}}